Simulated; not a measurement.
{"formula": "Ba2FeSbS5", "space_group": "Pnma", "property": "infrared spectrum", "method": {"name": "r²SCAN+rVV10, from the harmonic vibrations at Γ and the Born charges, with those charges from Berry phases, and with the electronic permittivity in PBEsol+U (U = 3.5 eV on Fe)", "program": "dft", "known_error": "In our tests of r²SCAN on 200 measured infrared and Raman lines of 41 crystals, half of the frequencies were within 1.6% and nine in ten within 7%, soft ones worst, but no intensity was compared with a measurement; none of those tests was on a magnet."}, "notes": ["By symmetry, the optical modes are 16Ag + 11B1g + 16B2g + 11B3g, seen in Raman spectra alone; 15B1u + 10B2u + 15B3u, seen in infrared spectra alone; and 11Au, seen in neither.", "Only a few kinds of bond are examined in naming a mode's motion, so it may also stretch others.", "The magnetic order has less symmetry than the atoms, and the modes are averaged over its domains, so any splitting that it causes is left out.", "The lines are at their harmonic, transverse frequencies. Stability away from Γ wasn't calculated. Intensities are areas, averaged over directions and for a mole of the formula as it's written. A relative one has the largest as 100, and is null where symmetry forbids the line. Brackets give the direction of the field that is absorbed. Only the main shares of the kinetic energy are given.", "The values leave out spin–orbit coupling.", "The remaining notes are on the crystal's structure and ground state.", "Without a U, the gap in r²SCAN+rVV10 of a compound with moments on an open d shell can be several times too narrow.", "r²SCAN+rVV10 can choose the wrong magnetic order, or give one to a crystal that really has none."], "caution": "Some of these results are doubtful; see the notes after them.", "values": {"infrared_active_lines": 40, "strongest_line_cm-1": 309, "its_intensity_km_per_mol": 382, "total_intensity_km_per_mol": 2962, "highest_polar_longitudinal_frequency_cm-1": 402, "lines": [{"frequency_cm-1": 48, "symmetry": "Au", "relative_intensity": null, "raman_active": false, "kinetic_energy": "Sb 50%, Ba 25%, S 20%", "motion": "shifts FeSbS₅ groups"}, {"frequency_cm-1": 50, "symmetry": "Ag", "relative_intensity": null, "raman_active": true, "kinetic_energy": "Ba 70%"}, {"frequency_cm-1": 53, "symmetry": "B3g", "relative_intensity": null, "raman_active": true, "kinetic_energy": "Ba 77%, S 16%"}, {"frequency_cm-1": 55, "symmetry": "B3u (∥ a)", "relative_intensity": 1, "raman_active": false, "kinetic_energy": "Sb 46%, S 28%", "motion": "shifts FeSbS₅ groups"}, {"frequency_cm-1": 57, "symmetry": "Ag", "relative_intensity": null, "raman_active": true, "kinetic_energy": "Ba 36%, S 28%, Sb 23%", "motion": "shifts FeSbS₅ groups"}, {"frequency_cm-1": 60, "symmetry": "B2u (∥ b)", "relative_intensity": 0, "raman_active": false, "kinetic_energy": "Ba 53%, Sb 34%"}, {"frequency_cm-1": 61, "symmetry": "B3g", "relative_intensity": null, "raman_active": true, "kinetic_energy": "Ba 63%, S 18%"}, {"frequency_cm-1": 64, "symmetry": "Au", "relative_intensity": null, "raman_active": false, "kinetic_energy": "Ba 71%, Sb 22%"}, {"frequency_cm-1": 64, "symmetry": "B1g", "relative_intensity": null, "raman_active": true, "kinetic_energy": "Ba 84%"}, {"frequency_cm-1": 65, "symmetry": "B1u (∥ c)", "relative_intensity": 0, "raman_active": false, "kinetic_energy": "Ba 51%, Sb 34%"}, {"frequency_cm-1": 68, "symmetry": "B3g", "relative_intensity": null, "raman_active": true, "kinetic_energy": "Ba 73%"}, {"frequency_cm-1": 68, "symmetry": "B2u (∥ b)", "relative_intensity": 2, "raman_active": false, "kinetic_energy": "Ba 69%"}, {"frequency_cm-1": 69, "symmetry": "B1g", "relative_intensity": null, "raman_active": true, "kinetic_energy": "Ba 94%"}, {"frequency_cm-1": 70, "symmetry": "B2g", "relative_intensity": null, "raman_active": true, "kinetic_energy": "Sb 61%, Ba 25%"}, {"frequency_cm-1": 72, "symmetry": "B2g", "relative_intensity": null, "raman_active": true, "kinetic_energy": "Sb 74%, S 18%", "motion": "shifts FeSbS₅ groups"}, {"frequency_cm-1": 72, "symmetry": "Au", "relative_intensity": null, "raman_active": false, "kinetic_energy": "Ba 84%"}, {"frequency_cm-1": 73, "symmetry": "B2u (∥ b)", "relative_intensity": 0, "raman_active": false, "kinetic_energy": "Ba 78%, Sb 15%"}, {"frequency_cm-1": 77, "symmetry": "Ag", "relative_intensity": null, "raman_active": true, "kinetic_energy": "Sb 65%, Ba 17%, S 16%"}, {"frequency_cm-1": 77, "symmetry": "B1g", "relative_intensity": null, "raman_active": true, "kinetic_energy": "Ba 79%, Sb 16%"}, {"frequency_cm-1": 78, "symmetry": "B1u (∥ c)", "relative_intensity": 6, "raman_active": false, "kinetic_energy": "Ba 43%, Sb 33%, S 17%"}, {"frequency_cm-1": 78, "symmetry": "B3u (∥ a)", "relative_intensity": 0, "raman_active": false, "kinetic_energy": "Ba 49%, Sb 33%"}, {"frequency_cm-1": 81, "symmetry": "Au", "relative_intensity": null, "raman_active": false, "kinetic_energy": "Ba 97%"}, {"frequency_cm-1": 86, "symmetry": "B1u (∥ c)", "relative_intensity": 2, "raman_active": false, "kinetic_energy": "Ba 45%, Sb 37%, S 15%"}, {"frequency_cm-1": 86, "symmetry": "Ag", "relative_intensity": null, "raman_active": true, "kinetic_energy": "Ba 46%, Sb 39%"}, {"frequency_cm-1": 86, "symmetry": "Ag", "relative_intensity": null, "raman_active": true, "kinetic_energy": "Ba 80%"}, {"frequency_cm-1": 89, "symmetry": "B2g", "relative_intensity": null, "raman_active": true, "kinetic_energy": "Ba 83%"}, {"frequency_cm-1": 91, "symmetry": "B1g", "relative_intensity": null, "raman_active": true, "kinetic_energy": "Sb 56%, Ba 32%"}, {"frequency_cm-1": 93, "symmetry": "B1u (∥ c)", "relative_intensity": 1, "raman_active": false, "kinetic_energy": "Ba 71%"}, {"frequency_cm-1": 94, "symmetry": "B2g", "relative_intensity": null, "raman_active": true, "kinetic_energy": "Ba 84%"}, {"frequency_cm-1": 96, "symmetry": "B3g", "relative_intensity": null, "raman_active": true, "kinetic_energy": "Sb 46%, Ba 41%"}, {"frequency_cm-1": 101, "symmetry": "B3u (∥ a)", "relative_intensity": 11, "raman_active": false, "kinetic_energy": "Ba 70%"}, {"frequency_cm-1": 102, "symmetry": "B2g", "relative_intensity": null, "raman_active": true, "kinetic_energy": "Ba 42%, S 26%, Fe 23%"}, {"frequency_cm-1": 104, "symmetry": "Au", "relative_intensity": null, "raman_active": false, "kinetic_energy": "S 41%, Fe 40%, Ba 15%"}, {"frequency_cm-1": 112, "symmetry": "B1u (∥ c)", "relative_intensity": 6, "raman_active": false, "kinetic_energy": "Fe 44%, S 40%, Ba 16%"}, {"frequency_cm-1": 114, "symmetry": "B2u (∥ b)", "relative_intensity": 54, "raman_active": false, "kinetic_energy": "S 33%, Fe 32%, Ba 32%"}, {"frequency_cm-1": 116, "symmetry": "B1g", "relative_intensity": null, "raman_active": true, "kinetic_energy": "S 48%, Fe 47%"}, {"frequency_cm-1": 116, "symmetry": "Ag", "relative_intensity": null, "raman_active": true, "kinetic_energy": "Fe 35%, S 33%, Ba 22%"}, {"frequency_cm-1": 118, "symmetry": "B3u (∥ a)", "relative_intensity": 10, "raman_active": false, "kinetic_energy": "Ba 83%"}, {"frequency_cm-1": 119, "symmetry": "B2g", "relative_intensity": null, "raman_active": true, "kinetic_energy": "Ba 38%, S 37%, Fe 21%"}, {"frequency_cm-1": 119, "symmetry": "B3u (∥ a)", "relative_intensity": 9, "raman_active": false, "kinetic_energy": "S 31%, Fe 27%, Ba 25%"}, {"frequency_cm-1": 125, "symmetry": "B3g", "relative_intensity": null, "raman_active": true, "kinetic_energy": "S 40%, Fe 30%, Ba 28%"}, {"frequency_cm-1": 137, "symmetry": "Au", "relative_intensity": null, "raman_active": false, "kinetic_energy": "S 97%", "motion": "turns FeSbS₅ groups"}, {"frequency_cm-1": 138, "symmetry": "B2u (∥ b)", "relative_intensity": 21, "raman_active": false, "kinetic_energy": "S 87%", "motion": "turns FeSbS₅ groups"}, {"frequency_cm-1": 138, "symmetry": "B3g", "relative_intensity": null, "raman_active": true, "kinetic_energy": "S 84%", "motion": "turns FeSbS₅ groups"}, {"frequency_cm-1": 140, "symmetry": "B3u (∥ a)", "relative_intensity": 3, "raman_active": false, "kinetic_energy": "S 46%, Fe 27%, Sb 26%", "motion": "bends FeSbS₅ groups"}, {"frequency_cm-1": 142, "symmetry": "B2g", "relative_intensity": null, "raman_active": true, "kinetic_energy": "S 50%, Fe 35%", "motion": "bends FeSbS₅ groups"}, {"frequency_cm-1": 142, "symmetry": "Ag", "relative_intensity": null, "raman_active": true, "kinetic_energy": "S 74%", "motion": "bends FeSbS₅ groups"}, {"frequency_cm-1": 143, "symmetry": "B1u (∥ c)", "relative_intensity": 26, "raman_active": false, "kinetic_energy": "S 41%, Fe 25%, Sb 23%", "motion": "bends FeSbS₅ groups"}, {"frequency_cm-1": 144, "symmetry": "B3u (∥ a)", "relative_intensity": 16, "raman_active": false, "kinetic_energy": "S 84%", "motion": "bends FeSbS₅ groups"}, {"frequency_cm-1": 145, "symmetry": "Ag", "relative_intensity": null, "raman_active": true, "kinetic_energy": "S 63%, Fe 22%", "motion": "bends FeSbS₅ groups"}, {"frequency_cm-1": 147, "symmetry": "B1u (∥ c)", "relative_intensity": 0, "raman_active": false, "kinetic_energy": "S 89%", "motion": "bends FeSbS₅ groups"}, {"frequency_cm-1": 148, "symmetry": "B1g", "relative_intensity": null, "raman_active": true, "kinetic_energy": "S 97%", "motion": "turns FeSbS₅ groups"}, {"frequency_cm-1": 152, "symmetry": "B2g", "relative_intensity": null, "raman_active": true, "kinetic_energy": "S 78%", "motion": "bends FeSbS₅ groups"}, {"frequency_cm-1": 156, "symmetry": "Au", "relative_intensity": null, "raman_active": false, "kinetic_energy": "S 96%", "motion": "bends FeSbS₅ groups"}, {"frequency_cm-1": 158, "symmetry": "B1g", "relative_intensity": null, "raman_active": true, "kinetic_energy": "S 91%", "motion": "bends FeSbS₅ groups"}, {"frequency_cm-1": 161, "symmetry": "B2u (∥ b)", "relative_intensity": 25, "raman_active": false, "kinetic_energy": "S 91%", "motion": "bends FeSbS₅ groups"}, {"frequency_cm-1": 164, "symmetry": "Au", "relative_intensity": null, "raman_active": false, "kinetic_energy": "S 84%", "motion": "bends FeSbS₅ groups"}, {"frequency_cm-1": 165, "symmetry": "B2u (∥ b)", "relative_intensity": 2, "raman_active": false, "kinetic_energy": "S 86%", "motion": "bends FeSbS₅ groups"}, {"frequency_cm-1": 166, "symmetry": "Ag", "relative_intensity": null, "raman_active": true, "kinetic_energy": "S 87%", "motion": "bends FeSbS₅ groups"}, {"frequency_cm-1": 168, "symmetry": "B3u (∥ a)", "relative_intensity": 5, "raman_active": false, "kinetic_energy": "S 94%", "motion": "bends FeSbS₅ groups"}, {"frequency_cm-1": 168, "symmetry": "B3g", "relative_intensity": null, "raman_active": true, "kinetic_energy": "S 85%", "motion": "bends FeSbS₅ groups"}, {"frequency_cm-1": 169, "symmetry": "B2g", "relative_intensity": null, "raman_active": true, "kinetic_energy": "S 94%", "motion": "bends FeSbS₅ groups"}, {"frequency_cm-1": 169, "symmetry": "B1u (∥ c)", "relative_intensity": 51, "raman_active": false, "kinetic_energy": "S 89%", "motion": "bends FeSbS₅ groups"}, {"frequency_cm-1": 171, "symmetry": "B3g", "relative_intensity": null, "raman_active": true, "kinetic_energy": "S 90%", "motion": "bends FeSbS₅ groups"}, {"frequency_cm-1": 178, "symmetry": "B1g", "relative_intensity": null, "raman_active": true, "kinetic_energy": "S 88%", "motion": "bends FeSbS₅ groups"}, {"frequency_cm-1": 188, "symmetry": "B2u (∥ b)", "relative_intensity": 14, "raman_active": false, "kinetic_energy": "S 95%", "motion": "bends FeSbS₅ groups"}, {"frequency_cm-1": 190, "symmetry": "B3g", "relative_intensity": null, "raman_active": true, "kinetic_energy": "S 96%", "motion": "bends FeSbS₅ groups"}, {"frequency_cm-1": 192, "symmetry": "B2g", "relative_intensity": null, "raman_active": true, "kinetic_energy": "S 88%", "motion": "bends FeSbS₅ groups"}, {"frequency_cm-1": 194, "symmetry": "Ag", "relative_intensity": null, "raman_active": true, "kinetic_energy": "S 85%", "motion": "bends FeSbS₅ groups"}, {"frequency_cm-1": 196, "symmetry": "B3u (∥ a)", "relative_intensity": 39, "raman_active": false, "kinetic_energy": "S 87%", "motion": "bends FeSbS₅ groups"}, {"frequency_cm-1": 197, "symmetry": "B1g", "relative_intensity": null, "raman_active": true, "kinetic_energy": "S 96%", "motion": "bends FeSbS₅ groups"}, {"frequency_cm-1": 198, "symmetry": "B1u (∥ c)", "relative_intensity": 3, "raman_active": false, "kinetic_energy": "S 84%", "motion": "bends FeSbS₅ groups"}, {"frequency_cm-1": 200, "symmetry": "Ag", "relative_intensity": null, "raman_active": true, "kinetic_energy": "S 88%", "motion": "bends FeSbS₅ groups"}, {"frequency_cm-1": 206, "symmetry": "Au", "relative_intensity": null, "raman_active": false, "kinetic_energy": "S 99%", "motion": "bends FeSbS₅ groups"}, {"frequency_cm-1": 206, "symmetry": "B1u (∥ c)", "relative_intensity": 6, "raman_active": false, "kinetic_energy": "S 93%", "motion": "bends FeSbS₅ groups"}, {"frequency_cm-1": 216, "symmetry": "B2g", "relative_intensity": null, "raman_active": true, "kinetic_energy": "S 91%", "motion": "bends FeSbS₅ groups"}, {"frequency_cm-1": 221, "symmetry": "B3u (∥ a)", "relative_intensity": 0, "raman_active": false, "kinetic_energy": "S 93%", "motion": "bends FeSbS₅ groups"}, {"frequency_cm-1": 229, "symmetry": "B2u (∥ b)", "relative_intensity": 53, "raman_active": false, "kinetic_energy": "S 90%", "motion": "stretches Sb–S antisymmetrically"}, {"frequency_cm-1": 230, "symmetry": "Au", "relative_intensity": null, "raman_active": false, "kinetic_energy": "S 90%", "motion": "stretches Sb–S antisymmetrically"}, {"frequency_cm-1": 250, "symmetry": "B3g", "relative_intensity": null, "raman_active": true, "kinetic_energy": "S 88%", "motion": "stretches Sb–S antisymmetrically"}, {"frequency_cm-1": 251, "symmetry": "B1g", "relative_intensity": null, "raman_active": true, "kinetic_energy": "S 88%", "motion": "stretches Sb–S antisymmetrically"}, {"frequency_cm-1": 254, "symmetry": "Ag", "relative_intensity": null, "raman_active": true, "kinetic_energy": "S 84%", "motion": "stretches Sb–S symmetrically"}, {"frequency_cm-1": 259, "symmetry": "B2g", "relative_intensity": null, "raman_active": true, "kinetic_energy": "S 85%", "motion": "stretches Sb–S symmetrically"}, {"frequency_cm-1": 264, "symmetry": "B1u (∥ c)", "relative_intensity": 90, "raman_active": false, "kinetic_energy": "S 78%, Sb 17%", "motion": "stretches Sb–S symmetrically"}, {"frequency_cm-1": 268, "symmetry": "B3u (∥ a)", "relative_intensity": 0, "raman_active": false, "kinetic_energy": "S 76%, Sb 17%", "motion": "stretches Sb–S symmetrically"}, {"frequency_cm-1": 309, "symmetry": "B3u (∥ a)", "relative_intensity": 100, "raman_active": false, "kinetic_energy": "S 83%", "motion": "stretches Sb–S"}, {"frequency_cm-1": 310, "symmetry": "B2g", "relative_intensity": null, "raman_active": true, "kinetic_energy": "S 82%", "motion": "stretches Sb–S"}, {"frequency_cm-1": 312, "symmetry": "Ag", "relative_intensity": null, "raman_active": true, "kinetic_energy": "S 84%", "motion": "stretches Sb–S"}, {"frequency_cm-1": 315, "symmetry": "B1u (∥ c)", "relative_intensity": 0, "raman_active": false, "kinetic_energy": "S 82%", "motion": "stretches Sb–S"}, {"frequency_cm-1": 331, "symmetry": "B2u (∥ b)", "relative_intensity": 65, "raman_active": false, "kinetic_energy": "S 61%, Fe 38%", "motion": "stretches Fe–S antisymmetrically"}, {"frequency_cm-1": 331, "symmetry": "Au", "relative_intensity": null, "raman_active": false, "kinetic_energy": "S 61%, Fe 38%", "motion": "stretches Fe–S antisymmetrically"}, {"frequency_cm-1": 332, "symmetry": "B1u (∥ c)", "relative_intensity": 10, "raman_active": false, "kinetic_energy": "S 93%", "motion": "stretches Fe–S symmetrically"}, {"frequency_cm-1": 332, "symmetry": "B3u (∥ a)", "relative_intensity": 0, "raman_active": false, "kinetic_energy": "S 94%", "motion": "stretches Fe–S symmetrically"}, {"frequency_cm-1": 341, "symmetry": "B3g", "relative_intensity": null, "raman_active": true, "kinetic_energy": "S 64%, Fe 32%", "motion": "stretches Fe–S antisymmetrically"}, {"frequency_cm-1": 341, "symmetry": "Ag", "relative_intensity": null, "raman_active": true, "kinetic_energy": "S 97%", "motion": "stretches Fe–S symmetrically"}, {"frequency_cm-1": 342, "symmetry": "B1g", "relative_intensity": null, "raman_active": true, "kinetic_energy": "S 65%, Fe 32%", "motion": "stretches Fe–S antisymmetrically"}, {"frequency_cm-1": 342, "symmetry": "B2g", "relative_intensity": null, "raman_active": true, "kinetic_energy": "S 98%", "motion": "stretches Fe–S symmetrically"}, {"frequency_cm-1": 363, "symmetry": "Ag", "relative_intensity": null, "raman_active": true, "kinetic_energy": "S 62%, Fe 38%", "motion": "stretches Fe–S"}, {"frequency_cm-1": 365, "symmetry": "B3u (∥ a)", "relative_intensity": 54, "raman_active": false, "kinetic_energy": "S 64%, Fe 35%", "motion": "stretches Fe–S"}, {"frequency_cm-1": 368, "symmetry": "B1u (∥ c)", "relative_intensity": 19, "raman_active": false, "kinetic_energy": "S 64%, Fe 35%", "motion": "stretches Fe–S"}, {"frequency_cm-1": 381, "symmetry": "B2g", "relative_intensity": null, "raman_active": true, "kinetic_energy": "S 64%, Fe 35%", "motion": "stretches Fe–S symmetrically"}, {"frequency_cm-1": 391, "symmetry": "Ag", "relative_intensity": null, "raman_active": true, "kinetic_energy": "S 60%, Fe 39%", "motion": "stretches Fe–S"}, {"frequency_cm-1": 391, "symmetry": "B3u (∥ a)", "relative_intensity": 22, "raman_active": false, "kinetic_energy": "S 61%, Fe 38%", "motion": "stretches Fe–S"}, {"frequency_cm-1": 392, "symmetry": "B2g", "relative_intensity": null, "raman_active": true, "kinetic_energy": "S 60%, Fe 40%", "motion": "stretches Fe–S antisymmetrically"}, {"frequency_cm-1": 393, "symmetry": "B1u (∥ c)", "relative_intensity": 44, "raman_active": false, "kinetic_energy": "S 61%, Fe 38%", "motion": "stretches Fe–S"}]}, "structure": {"cell": {"a": 12.097, "b": 8.847, "c": 8.906}, "sites": [["Ba", "8d", 0.1768, 0.0075, 0.12], ["Fe", "4c", 0.4051, 0.25, 0.3282], ["Sb", "4c", 0.4781, 0.25, 0.9792], ["S", "4c", 0.0063, 0.25, 0.9665], ["S", "4c", 0.2256, 0.25, 0.3841], ["S", "4c", 0.2893, 0.25, 0.8815], ["S", "8d", 0.0543, 0.5489, 0.678]], "relaxed_in": "r²SCAN+rVV10", "starting_structure": "a measured one from the Crystallography Open Database"}, "ground_state": {"method": "r²SCAN+rVV10", "program": "dft", "energy_above_hull_meV_per_atom": 0, "magnetic_order": "antiferromagnetic"}, "notes_on_the_results": {"notes": ["HSE06 gave no electronic permittivity. This cell's response would need more memory than we allow. So PBEsol stood in for HSE06, with a U of 3.5 eV on Fe. In our tests PBEsol+U's value was 8 to 34% above HSE06's in seven magnets, and 81% in one with a narrow gap, so it doesn't compare well with another crystal's in HSE06.", "The second strongest line, at 264 cm⁻¹, is 90% as strong as the strongest, so a small error could make them change places.", "The Born charges, as means over directions and each element's atoms, are 2.60 for Ba, 1.72 for Fe, 3.56 for Sb and −2.09 for S. A line's dipole needn't follow from the mean Born charges, since their principal values run from 2.12 to 3.16 for Ba, from 0.71 to 2.33 for Fe, from 2.78 to 4.03 for Sb and from −3.21 to −1.26 for S."]}, "run_times": {"this_property": ["r²SCAN+rVV10 finite-difference Γ-point phonons with their ground state (72 atoms, 16 k-points, spin-polarised): 2.2 h on 16 vCPUs (AMD EPYC).", "r²SCAN+rVV10 single point with Berry-phase polarisation, 93 runs (72 atoms, 45 k-points, spin-polarised): 1.7 to 19 min each on 16 vCPUs, summing to 8.8 h.", "r²SCAN+rVV10 single point with Berry-phase polarisation, 16 runs (72 atoms, 45 k-points, spin-polarised): 13 to 14 s each on one H100 GPU, summing to 3.5 min.", "HSE06 single point (72 atoms, 9 k-points, spin-polarised): 4.9 min on 16 vCPUs (AMD EPYC).", "HSE06 DFPT permittivity and Born charges with their ground state, out of memory (72 atoms, 9 k-points, spin-polarised): 1.9 h on 32 vCPUs (Intel Xeon).", "PBEsol+U single point (72 atoms, 9 k-points, spin-polarised): 31 s on 16 vCPUs (AMD EPYC).", "PBEsol+U single point (72 atoms, 24 k-points, spin-polarised): 58 s on 16 vCPUs (AMD EPYC).", "PBEsol+U single point with band energies (72 atoms, 24 k-points, bands at 36 k-points, spin-polarised): 9 s on one H100 GPU.", "PBEsol+U single point with band energies (72 atoms, 24 k-points, bands at 42 k-points, spin-polarised): 4.8 min on 16 vCPUs (Intel Xeon).", "PBEsol+U DFPT permittivity and Born charges with their ground state (72 atoms, 16 k-points, further k-points of its own for the field's response, spin-polarised): 17 min on 16 vCPUs (AMD EPYC).", "Together these used 246 vCPU-hours and 3.6 min of an H100."]}}